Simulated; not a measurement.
{"formula": "HfMoP", "space_group": "P-62m", "property": "surface energy and work function", "of": {"face": "(0 0 0 1)", "terminations": ["Hf3P, with Mo3P2 at 1.70 Å beneath it as cut", "Mo3P2, with Hf3P at 1.70 Å beneath it as cut"]}, "method": {"name": "r²SCAN on a slab", "program": "dft", "known_error": "In our r²SCAN tests, work functions were 0.2 eV too low on average and up to 0.7 (37 faces of 16 crystals), and five elements' mean surface energies within 21% of measurement; compounds' are untested."}, "notes": ["The surface stress is rough: in our test on one face of a metal, it went from 0.8 to 1.9 N/m with the mesh and the thickness.", "The cut breaks 21.8 Hf–Mo (2.92 to 2.97 Å), 14.5 Hf–P (2.71 Å), 7.3 Hf–Hf (3.40 Å) and 7.3 Mo–P (2.44 Å) bonds per nm², for the two new faces together.", "The slab's two sides differ, so its energy and stress are their means, and any pair of numbers is in the order of the terminations.", "The slab is bare and stoichiometric. A learned potential (PET-OMat) chose its cut and starting positions, from which r²SCAN relaxed it, with its middle held. A reconstruction may have been missed, and no other thickness was tried.", "The values leave out spin–orbit coupling."], "values": {"mean_surface_energy_J_per_m2": 2.81, "work_function_eV": [3.97, 4.06], "mean_tensile_surface_stress_averaged_over_directions_N_per_m": 3.0, "outer_atoms_move_out_from_slab_middle_A": [{"Hf": -0.06, "P": 0.09}, {"Mo": -0.14, "P": 0.03}]}, "structure": {"cell": {"a": 6.903, "c": 3.405}, "sites": [["Hf", "3f", 0.4027, 0, 0], ["Mo", "3g", 0.7471, 0, 0.5], ["P", "1a", 0, 0, 0], ["P", "2d", "1/3", "2/3", 0.5]], "relaxed_in": "r²SCAN", "starting_structure": "a calculated one from the Materials Project", "slab": {"atoms": 27, "thickness_A": 10.2, "surface_cell": {"a": 6.9, "b": 6.9, "gamma": 120.0}}}, "ground_state": {"method": "r²SCAN", "program": "dft", "energy_above_hull_meV_per_atom": 0, "magnetic_order": "none"}, "run_times": {"this_property": ["The learned potential PET-OMat, first guess at the structure, which DFT may not use (9 atoms): 11 s on 4 vCPUs (Intel Xeon).", "The learned potential PET-OMat, screening and relaxations of candidate slabs, 4 runs (at most 112 atoms): from 22 s (1 face) to 3.3 min (9 faces) on 16 vCPUs, summing to 5.5 min.", "r²SCAN relaxation in a fixed cell, 4 runs (cell with vacuum): from 44 s (27 atoms, 36 k-points, 5 steps) to 7.3 min (54 atoms, 22 k-points, 7 steps) on 16 vCPUs (AMD EPYC), summing to 10 min.", "r²SCAN single point, 5 runs: from 35 s (27 atoms, 64 k-points, cell with vacuum) to 3.0 min (54 atoms, 48 k-points, cell with vacuum) on 16 vCPUs (AMD EPYC), summing to 7.1 min.", "r²SCAN single point, 3 runs (9 atoms): from 41 s (1,280 k-points) to 2.4 min (1,520 k-points) on 4 vCPUs (AMD EPYC), summing to 5.3 min.", "Together these used 6.5 vCPU-hours.", "These runs were for 4 cuts of its faces together."]}}